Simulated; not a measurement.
{"formula": "BaBi2Sb", "space_group": "P4/mmm", "property": "plasma frequency and Fermi velocity", "method": {"name": "r²SCAN+rVV10", "program": "The DFT code and BoltzTraP2 26.3.1", "known_error": "In our tests on 28 metals, its plasma frequencies missed the measured ones by 13% in the median and were mostly too high, most of all in the magnets Fe and FeSn, at 1.7 and 2.6 times the measured."}, "notes": ["BoltzTraP2 interpolated the bands from 164 irreducible k-points. The sums over the Fermi surface are at 300 K, without spin–orbit coupling. The plasma frequency is Drude's, unscreened. All electrons are taken to have one mean free path λ, which isn't calculated. Correlations that make electrons heavier are left out."], "structure": {"cell": {"a": 5.003, "c": 5.174}, "sites": [["Ba", "1a", 0, 0, 0], ["Bi", "2e", 0, 0.5, 0.5], ["Sb", "1c", 0.5, 0.5, 0]], "relaxed_in": "r²SCAN+rVV10", "starting_structure": "a calculated one from the Alexandria database"}, "values": {"plasma_frequency_eV": 6.42, "rms_fermi_velocity_1e5_m_per_s": 10.3, "resistivity_times_mean_free_path_1e-16_ohm_m2": 13.2, "lowest_plasma_frequency_eV": 6.31, "highest_plasma_frequency_eV": 6.62, "resistivity_times_mean_free_path_along_best_axis_1e-16_ohm_m2": 12.1, "resistivity_times_mean_free_path_along_worst_axis_1e-16_ohm_m2": 13.8}, "ground_state": {"method": "r²SCAN+rVV10", "program": "dft", "energy_above_hull_meV_per_atom": 102, "magnetic_order": "none"}, "notes_on_the_results": {"notes": ["The plasma frequency is 6.31 eV in the ab plane and 6.62 along c, with a root mean square of 6.42. On their own k-mesh, these sums have 0.48 states per eV and atom at the Fermi level.", "The resistivity times λ is 13.8 × 10⁻¹⁶ Ω m² in the ab plane and 12.1 along c, with a harmonic mean of 13.2."]}, "run_times": {"this_property": ["r²SCAN+rVV10 single point with band energies, 2 runs (4 atoms, 320 k-points): 21 s (bands at 70 k-points) and 21 s (bands at 164 k-points) on 4 vCPUs (Intel Xeon).", "r²SCAN+rVV10 single point with band energies (4 atoms, 320 k-points, bands at 320 k-points): 9 s on 16 vCPUs (Intel Xeon).", "BoltzTraP2, band interpolation and Boltzmann transport, 2 runs (4 atoms, 4 bands): 9 s (70 irreducible k-points) and 9 s (164 irreducible k-points) on 4 vCPUs (AMD EPYC).", "Together these used 6.4 vCPU-minutes."]}}